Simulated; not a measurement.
{"series": "Reduction of Ti(IV) with 5 × L, at a net charge of −1, to Ti(III), with no proton", "what_changes": "the ligand L", "about": "These values are gathered from the members' own records, and the series may have further members that aren't given here. A pair of members is compared in the methods that have both. The methods disagree on it if two put it in opposite orders, each by more than any stated margin, and it's otherwise too close to tell if one is within that margin. Signs are counted likewise. A percentage is null where the mean size is within the margin. Agreement between methods doesn't show that they're right.", "quantities": [{"quantity": "standard potential against the hydrogen electrode, in V, with 12 outer waters", "methods_and_checks": ["Single points in def2-TZVPD and SMD water, with any CCSD(T) in a local approximation (DLPNO) and near its basis limit, on B3LYP-D4's structures and vibrations of the lowest forms that a learned potential proposed, at 25 °C. Any CCSD(T) has ωB97M-V's outer waters. All methods share their arrangements, which scatter by about 6 kJ/mol a solute, so small differences between members may be chance. Against 76 potentials that were measured, or follow from measured constants, ωB97M-V's values with 12 outer waters were 0.20 V off on average (34% of their mean size), with a mean error of +0.12. The other methods' average misses were: PBE0-D3(BJ) 0.19, r²SCAN-D4 0.31, CCSD(T) 0.08 (on 12). Between like-charged cases that differ only in the ion or the ligand, the 104 changes were off by 35% of their measured mean size, and 96% of the 83 of 0.2 V or more had the right sign. Within one oxidation state, the 46 changes were off by 14% of their measured mean size, and 100% of the 35 of 0.2 V or more had the right sign. The check of ωB97M-V, whose marks were 0.3 V, 50% and 85%, was passed."], "members": [{"member": "chloride", "note": "[TiCl₅(H₂O)]⁻ + e⁻ ⇌ [TiCl₅(H₂O)]²⁻.", "ωB97M-V": 0.63, "PBE0-D3(BJ)": 0.41, "r²SCAN-D4": -0.13}, {"member": "fluoride", "note": "[TiF₅(H₂O)]⁻ + e⁻ ⇌ [TiF₅(H₂O)]²⁻.", "ωB97M-V": -0.41, "PBE0-D3(BJ)": -0.6, "r²SCAN-D4": -1.1}], "agreement": {"margin": 0.05, "all methods": {"on_each_member's_sign": {"agree": 1, "disagree": 1}, "on_each_pair's_order": {"agree": 1, "disagree": 0}}, "PBE0-D3(BJ) against ωB97M-V": {"on_each_member's_sign": {"agree": 2, "disagree": 0}, "on_each_pair's_order": {"agree": 1, "disagree": 0}, "mean_difference": -0.205, "mean_absolute_difference_as_percent_of_the_mean_size": 39.4, "mean_absolute_difference_in_changes_between_members_as_percent_of_their_mean_size": 2.9}, "r²SCAN-D4 against ωB97M-V": {"on_each_member's_sign": {"agree": 1, "disagree": 1}, "on_each_pair's_order": {"agree": 1, "disagree": 0}, "mean_difference": -0.725, "mean_absolute_difference_as_percent_of_the_mean_size": 139.4, "mean_absolute_difference_in_changes_between_members_as_percent_of_their_mean_size": 6.7}}}, {"quantity": "standard potential against the hydrogen electrode, in V, with no outer waters", "methods_and_checks": ["Single points in def2-TZVPD and SMD water, with any CCSD(T) in a local approximation (DLPNO) and near its basis limit, on B3LYP-D4's structures and vibrations of the lowest forms that a learned potential proposed, at 25 °C. Each species' form was chosen by ωB97M-V, allowing for outer waters, and so needn't be its lowest without them, or in another method. Against 76 potentials that were measured, or follow from measured constants, ωB97M-V's values with no outer waters were 0.47 V off on average (83% of their mean size), with a mean error of +0.43. The other methods' average misses were: PBE0-D3(BJ) 0.36, r²SCAN-D4 0.27, LC-ωPBE-D3(BJ) 0.44, CCSD(T) 0.29 (on 12). Between like-charged cases that differ only in the ion or the ligand, the 104 changes were off by 29% of their measured mean size, and 99% of the 83 of 0.2 V or more had the right sign. Within one oxidation state, the 46 changes were off by 18% of their measured mean size, and 100% of the 35 of 0.2 V or more had the right sign. The check of ωB97M-V, whose marks were 0.3 V, 50% and 85%, was missed."], "members": [{"member": "chloride", "note": "[TiCl₅(H₂O)]⁻ + e⁻ ⇌ [TiCl₅(H₂O)]²⁻.", "ωB97M-V": 0.46, "PBE0-D3(BJ)": -0.04, "r²SCAN-D4": -0.5, "LC-ωPBE-D3(BJ)": 0.42}, {"member": "fluoride", "note": "[TiF₅(H₂O)]⁻ + e⁻ ⇌ [TiF₅(H₂O)]²⁻.", "ωB97M-V": -0.91, "PBE0-D3(BJ)": -1.27, "r²SCAN-D4": -1.79, "LC-ωPBE-D3(BJ)": -1.0}], "agreement": {"margin": 0.05, "all methods": {"on_each_member's_sign": {"agree": 1, "disagree": 1}, "on_each_pair's_order": {"agree": 1, "disagree": 0}}, "PBE0-D3(BJ) against ωB97M-V": {"on_each_member's_sign": {"agree": 1, "disagree": 0, "too_close_to_tell": 1}, "on_each_pair's_order": {"agree": 1, "disagree": 0}, "mean_difference": -0.43, "mean_absolute_difference_as_percent_of_the_mean_size": 62.8, "mean_absolute_difference_in_changes_between_members_as_percent_of_their_mean_size": 10.2}, "r²SCAN-D4 against ωB97M-V": {"on_each_member's_sign": {"agree": 1, "disagree": 1}, "on_each_pair's_order": {"agree": 1, "disagree": 0}, "mean_difference": -0.92, "mean_absolute_difference_as_percent_of_the_mean_size": 134.3, "mean_absolute_difference_in_changes_between_members_as_percent_of_their_mean_size": 5.8}, "LC-ωPBE-D3(BJ) against ωB97M-V": {"on_each_member's_sign": {"agree": 2, "disagree": 0}, "on_each_pair's_order": {"agree": 1, "disagree": 0}, "mean_difference": -0.065, "mean_absolute_difference_as_percent_of_the_mean_size": 9.5, "mean_absolute_difference_in_changes_between_members_as_percent_of_their_mean_size": 3.6}}}]}